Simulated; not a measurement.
{"formula": "LiYF4", "space_group": "I4_1/a", "property": "the gap in a hybrid whose exact exchange follows the crystal's screening at every distance", "method": {"name": "a range-separated dielectric-dependent hybrid, starting from the crystal as relaxed in r²SCAN", "program": "dft", "run_in": "DD-RSH-CAM with spin–orbit coupling", "in_general": "DD-RSH-CAM (Chen et al., 2018, Phys. Rev. Materials 2, 073803) has full exact exchange at short range, and at long range a share 1/ε∞, by r²SCAN. Elements beyond Ni bring spin–orbit coupling, except beside some lanthanides. Zero-point motion is omitted. On 37 semiconductors without O or Cu, at measured cells, its mean error was 0.16 eV, and plain HSE06's 0.22. Many oxides' gaps are 0.5 to 1 eV too wide. The DFT code gives the permittivity, the screening and the levels. Our own scripts fit the range, and find the band edges, taking levels between the k-mesh's points from a like hybrid of shorter range.", "caveats": ["DD-RSH-CAM tends to overestimate gaps over 10 eV. In our tests four that it put at 13.7 to 23.7 eV were 0.6 to 2.1 eV too wide, with zero-point motion allowed for."]}, "notes": ["The DFT code calculated the crystal as relaxed in r²SCAN, with no atom moved, and made its orbitals self-consistent in the dielectric-dependent hybrid DD-RSH-CAM. Here its share of exact exchange falls from 100% at short range to 44.5% at long range, and the rest is PBE's. The share is half way down when two electrons are 0.32 Å apart.", "DD-RSH-CAM tends to overestimate gaps over 10 eV. In our tests four that it put at 13.7 to 23.7 eV were 0.6 to 2.1 eV too wide, with zero-point motion allowed for."], "values": {"band_gap_by_DD-RSH-CAM_in_eV": 14.2, "excess_of_the_least_direct_gap_over_the_band_gap_by_DD-RSH-CAM_in_eV": 0, "electronic_permittivity_by_r²SCAN": 2.24, "inverse_range_of_the_screening_in_Å⁻¹": 1.48}, "structure": {"origin_choice": 2, "cell": {"a": 5.158, "c": 10.728}, "sites": [["Li", "4a", 0, 0.25, 0.125], ["Y", "4b", 0, 0.25, 0.625], ["F", "16f", 0.1636, 0.0306, 0.7941]], "relaxed_in": "r²SCAN", "starting_structure": "a measured one from the Crystallography Open Database"}, "notes_on_the_results": {"notes": ["The share at long range is the inverse of the electronic permittivity, which by perturbation theory in r²SCAN is 2.24, the mean of the principal values 2.22, 2.22 and 2.30.", "The inverse range, μ = 1.48 Å⁻¹, is fitted to the screening, as calculated at 590 wavevectors in the random-phase approximation on r²SCAN's bands.", "Band gap in DD-RSH-CAM, with spin–orbit coupling: 14.20 eV, direct, at Γ. Without the coupling the band gap is 14.22 eV."]}, "run_times": {"this_calculation": ["r²SCAN DFPT permittivity and Born charges with their ground state (12 atoms, 75 k-points): 15 s on 16 vCPUs (AMD EPYC).", "RPA@r²SCAN dielectric matrix at one q-point with its ground state (12 atoms, 9 k-points, 1,281 empty bands, 150 eV screening cutoff): 20 s on 16 vCPUs (AMD EPYC).", "DD-RSH-CAM single point (12 atoms, 32 k-points): 15 s on 16 vCPUs (AMD EPYC).", "DD-RSH-CAM's screened stand-in single point with band energies (12 atoms, 32 k-points, bands at 5 k-points): 19 s on 16 vCPUs (AMD EPYC).", "r²SCAN+SOC single point with band energies (12 atoms, 4×4×4 k-mesh, with a search for the band edges over many further k-points): 54 s on 16 vCPUs (AMD EPYC).", "DD-RSH-CAM+SOC single point (12 atoms, 32 k-points): 67 s on 16 vCPUs (Intel Xeon).", "Together these used 51 vCPU-minutes."]}}